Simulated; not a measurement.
{"formula": "Cs2SiSeS2", "space_group": "C2/m", "property": "spin–orbit splittings at the band edges", "method": {"name": "r²SCAN with spin–orbit coupling", "program": "dft", "known_error": "In our tests on 11 semiconductors with no atom heavier than tellurium, r²SCAN's split-off energies were typically 5% under the measured ones (in Carrier and Wei, arXiv:cond-mat/0403409), while its gaps are usually too narrow, and its spin splittings have had only one test against measurement (Sakano et al., arXiv:1205.3005)."}, "notes": ["The bands, and so the gap, were made self-consistent with spin–orbit coupling, with no atom moved.", "The crystal has an inversion, which with time reversal keeps every level twofold, so no band's spins are split.", "Coordinates of k are in the reciprocal axes of the conventional cell.", "The remaining notes are on the crystal's structure and ground state.", "The gap in r²SCAN+rVV10 is typically 20 to 30% too narrow, by our tests."], "values": {"r²SCAN_gap_without_the_coupling_eV": 3.18, "r²SCAN_gap_with_the_coupling_eV": 3.17, "valence_top_at": "Γ", "conduction_bottom_at": "zone-boundary point k = (1, 0, −0.5)", "valence_spin_splitting_meV": 0, "valence_spin_splitting_coefficient_α_eV_Å": 0, "conduction_spin_splitting_meV": 0, "conduction_spin_splitting_coefficient_α_eV_Å": 0}, "structure": {"cell": {"a": 13.884, "b": 7.228, "c": 10.026, "beta": 125.58}, "sites": [["Cs", "4i", 0.0837, 0, 0.3511], ["Cs", "4i", 0.3029, 0, 0.1936], ["Si", "4i", 0.3907, 0, 0.8263], ["Se", "4i", 0.2117, 0, 0.7751], ["S", "4g", 0, 0.2765, 0], ["S", "4i", 0.393, 0, 0.6217]], "relaxed_in": "r²SCAN+rVV10", "starting_structure": "a calculated one from the Open Quantum Materials Database"}, "ground_state": {"method": "r²SCAN+rVV10", "program": "dft", "energy_above_hull_meV_per_atom": 3, "magnetic_order": "none"}, "notes_on_the_results": {"notes": ["Without the coupling, neither edge is a threefold level that lies clear of the other bands, so no split-off energy is given."]}, "run_times": {"this_property": ["r²SCAN single point, 2 runs (12 atoms): 14 s (30 k-points) and 34 s (100 k-points) on 4 vCPUs (Intel Xeon).", "r²SCAN single point with band energies (12 atoms, 30 k-points, bands at 73 k-points): 9 s on 16 vCPUs (AMD EPYC).", "r²SCAN single point with band energies (12 atoms, 30 k-points, bands at 36 k-points): 36 s on 4 vCPUs (Intel Xeon).", "r²SCAN+SOC single point with band energies (12 atoms, 30 k-points, with a search for the band edges over many further k-points): 23 s on 16 vCPUs (Intel Xeon).", "Together these used 14 vCPU-minutes."]}}